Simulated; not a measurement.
{"formula": "CaAg2Au4Al", "space_group": "R-3m", "property": "orbital make-up of the electronic states", "method": {"name": "r²SCAN, with Löwdin's projections of the states", "program": "our DFT code", "known_error": "In our tests on 61 crystals, our DFT code and VASP agreed within 0.05 eV on a centre and 1 point on a share nine times in ten, but another choice of orbitals often changes a share by 10 to 60% of itself, and typically moves a centre by 0.1 eV, or by 0.3 for an early metal's d and 0.7 for a metal's p."}, "notes": ["Our DFT code projects the states on free atoms' orbitals, made orthogonal by Löwdin's method, and our own script averages over energy, so counts and shares are approximate.", "A shell's centre is the mean energy of the middle 80% of its filled states, over all its element's atoms, and its marks are the means around their 10% and 90% points. Its count includes its share of the bonds, so a formally empty shell has one too.", "Energies are from the Fermi level, and states are counted down to −12 eV, or −17 for Al 3p. A shell may have gaps between its marks, so its centre is a mean and needn't be a level. Weight in a distant band can pull a mark far out, and the centre too.", "Densities of states are of both spins, and are converged to about 5%, except beside narrow peaks and in dips. Those at the Fermi level are averaged over about 0.1 eV, so beside a steep edge they take in its tail.", "The empty d shell of Ca is projected on for the shares, and not for the counts.", "The d shell of Ca is wide enough to take in part of the neighbours' states, so its weight at the Fermi level can be too high.", "These states are calculated without spin–orbit coupling, which would split Au 5d."], "caution": "Some of these results are doubtful; see the notes after them.", "structure": {"cell": {"a": 4.722, "c": 22.878}, "sites": [["Ca", "3a", 0, 0, 0], ["Ag", "6c", 0, 0, 0.2582], ["Au", "6c", 0, 0, 0.1354], ["Au", "6c", 0, 0, 0.389], ["Al", "3b", 0, 0, 0.5]], "relaxed_in": "r²SCAN", "starting_structure": "a calculated one from the Alexandria database"}, "values": {"filled_shells": {"Ag 4d": {"electrons_per_atom": 9.9, "centre_eV": -4.76, "lower_mark_eV": -6.1, "upper_mark_eV": -3.3}, "Au 5d": {"electrons_per_atom": 9.7, "centre_eV": -4.76, "lower_mark_eV": -6.2, "upper_mark_eV": -3.3}, "Al 3p": {"electrons_per_atom": 2.6, "centre_eV": -4.01, "lower_mark_eV": -7.0, "upper_mark_eV": -0.6}}, "states_at_the_fermi_level_per_eV_per_atom": 0.22, "mean_states_per_eV_per_atom_in_ranges_from_the_fermi_level": {"−1.5 to 0 eV": 0.3, "−0.3 to 0 eV": 0.25, "0 to 0.3 eV": 0.22, "0 to 1.5 eV": 0.27}, "shares_at_the_fermi_level_percent": {"Al 3p": 15, "Ca 3d": 15, "Au 5d": 11, "Ag 4d": 4, "the rest": 55}, "states_at_the_fermi_level_per_eV_per_atom_of_its_element": {"Ca 3d": 0.26, "Ag 4d": 0.037, "Au 5d": 0.05, "Al 3p": 0.28}}, "ground_state": {"method": "r²SCAN", "program": "our DFT code", "energy_above_hull_meV_per_atom": 100, "magnetic_order": "none"}, "notes_on_the_results": {"notes": ["Within 1.5 eV of the Fermi level the density of states, per eV and atom and averaged over about 0.1 eV, is highest (0.34) at −0.60 eV. Within 1.5 eV of the Fermi level it is lowest (0.22) at +0.15 eV.", "The rest of the states lies in shells that aren't named, such as most elements' outer s, or in no orbital, as between the atoms. At the Fermi level it is so large that the named shells are a poor description. Most metals' empty p shells aren't projected on, so their neighbours' counts and shares take in part of that weight."]}, "run_times": {"this_property": ["Our DFT code, r²SCAN single point with density of states, 2 runs (8 atoms, 9×9×9 k-mesh, 16×16×16 k-mesh for the density of states): 41 to 51 s each on 16 vCPUs (Intel Xeon).", "Of these, the runs added for the analysis of the shells (methods run: r²SCAN) used 11 vCPU-minutes.", "Of these, the runs added for the analysis of the Fermi level (methods run: r²SCAN) used 14 vCPU-minutes.", "A calculation may also rest on runs that weren't added for it."]}}